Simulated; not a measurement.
{"formula": "PbBiVO5", "space_group": "P-1", "property": "dielectric response", "method": {"name": "r²SCAN perturbation theory, at 0 K", "program": "dft", "known_error": "In our tests of r²SCAN on salts of Pb or Bi, without spin–orbit coupling, the static permittivity was typically 17% from the measured one and up to 68% (12 crystals), and no electronic permittivity under 10 was compared with a measurement."}, "notes": ["The indices and the reflectance, at normal incidence, hold well below the gap and above the vibrations, and the polarisability is by Clausius and Mossotti's relation. A single permittivity is a mean over directions, and the single index and the reflectance follow from the mean electronic permittivity. The principal indices are listed lowest first, and the birefringence is their spread.", "Tensors have x along a and y in the plane of a and b, and a Born tensor is that of the atom at its site's listed position, with a row for each direction of the field. An element's sites are numbered in the structure's order.", "The listed frequencies are harmonic, at Γ and transverse, with each degenerate set given once. Stability away from Γ wasn't calculated.", "The remaining notes are on the crystal's structure and ground state.", "With spin–orbit coupling a gap in r²SCAN is usually too narrow, so it needn't be nearer the real one than the gap without."], "caution": "Some of these results are doubtful; see the notes after them.", "values": {"static_permittivity": 23.7, "electronic_permittivity": 4.84, "ionic_permittivity": 18.8, "refractive_index": 2.2, "principal_refractive_indices": [2.141, 2.192, 2.266], "birefringence": 0.125, "reflectance_below_the_gap": 0.141, "electronic_polarisability_Å3_per_formula_unit": 17.3, "static_permittivity_tensor": [[25.4, 5.4, -1.0], [5.4, 22.4, -1.6], [-1.0, -1.6, 23.1]], "electronic_permittivity_tensor": [[4.71, 0.22, 0.06], [0.22, 5.0, 0.05], [0.06, 0.05, 4.82]], "born_charges_e": [{"site": "Pb", "mean": 3.46, "tensor": [[3.81, -0.22, 0.14], [-0.4, 3.44, -0.11], [0.32, -0.01, 3.13]]}, {"site": "Bi", "mean": 4.46, "tensor": [[4.1, 0.96, -0.45], [1.34, 4.1, -0.41], [-0.33, 0.22, 5.19]]}, {"site": "V", "mean": 3.82, "tensor": [[3.23, 0.43, 0.47], [-0.01, 4.51, 0.76], [-0.19, -0.36, 3.72]]}, {"site": "O1", "mean": -2.45, "tensor": [[-1.5, -0.38, -0.76], [-0.45, -3.92, -1.65], [-0.72, -1.32, -1.92]]}, {"site": "O2", "mean": -1.94, "tensor": [[-2.86, 0.9, 0.43], [1.18, -1.86, -0.05], [0.4, 0.12, -1.11]]}, {"site": "O3", "mean": -2.61, "tensor": [[-2.86, -0.42, -0.52], [-0.15, -2.9, -0.28], [-0.62, -0.61, -2.06]]}, {"site": "O4", "mean": -2.32, "tensor": [[-1.41, -0.28, -0.33], [-0.28, -0.98, 0.73], [-0.25, 0.9, -4.56]]}, {"site": "O5", "mean": -2.43, "tensor": [[-2.5, -1.0, 1.01], [-1.24, -2.39, 1.01], [1.39, 1.06, -2.38]]}], "infrared_active_frequencies_cm-1": [57, 70, 87, 106, 112, 132, 136, 174, 200, 235, 298, 331, 336, 351, 376, 394, 492, 734, 785, 808, 860], "permittivity_that_each_adds": [1.63, 0.09, 4.19, 2.45, 0.21, 2.45, 2.91, 1.21, 0.42, 0.66, 0.43, 0.01, 0.28, 0.07, 0.04, 0.3, 0.43, 0.48, 0.27, 0.23, 0.04], "other_optical_frequencies_cm-1": [43, 52, 74, 77, 84, 87, 113, 128, 146, 157, 171, 198, 231, 313, 333, 353, 367, 395, 449, 529, 736, 757, 809, 862], "highest_polar_longitudinal_frequency_cm-1": 896}, "structure": {"cell": {"a": 5.877, "b": 7.129, "c": 7.181, "alpha": 105.46, "beta": 111.28, "gamma": 99.47}, "sites": [["Pb", "2i", 0.1669, 0.1127, 0.3206], ["Bi", "2i", 0.4087, 0.7442, 0.9654], ["V", "2i", 0.1766, 0.6543, 0.3661], ["O", "2i", 0.0423, 0.4007, 0.2025], ["O", "2i", 0.0551, 0.2327, 0.6383], ["O", "2i", 0.2588, -0.0057, 0.9587], ["O", "2i", 0.3652, 0.6764, 0.622], ["O", "2i", 0.3717, 0.792, 0.2889]], "relaxed_in": "r²SCAN", "starting_structure": "a calculated one from the Materials Project"}, "ground_state": {"method": "r²SCAN", "program": "dft", "energy_above_hull_meV_per_atom": 0, "magnetic_order": "none"}, "notes_on_the_results": {"notes": ["The k-mesh may be coarse for the vibrations. It wasn't refined further, since a small error in their forces would change the static permittivity by under 4%.", "Of the 18.8 that the ions add to the mean permittivity, 4.19 comes from the vibration at 87 cm⁻¹ (kinetic energy 43% Pb, 38% O and 16% V), 2.91 from that at 136 cm⁻¹ (67% O, 16% Bi and 14% V) and 2.45 from that at 132 cm⁻¹ (53% O, 26% V and 14% Bi). The lowest vibration that adds 0.1 or more is at 57 cm⁻¹ (59% Pb and 28% Bi), and adds 1.63. The polar vibrations' mean frequency, weighted by what each adds and taken over inverse squares, is 106 cm⁻¹.", "The lowest optical vibration's kinetic energy is 78% Pb and 11% O, and the highest one's 95% O.", "The structure's symmetry forbids piezoelectricity.", "The remaining notes are on the crystal's structure and ground state.", "Without spin–orbit coupling, a wide gap in r²SCAN of an oxide of Bi is typically within about 10% of the measured edge of absorption."]}, "run_times": {"this_property": ["r²SCAN DFPT Γ-point phonons, permittivity and Born charges with their ground state (16 atoms, 36 k-points, further k-points of its own for the field's response): 48 s on 16 vCPUs (AMD EPYC)."]}}